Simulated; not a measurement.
{"formula": "K2BiIO6", "space_group": "Fm-3m", "property": "electric field gradients and quadrupole couplings", "method": {"name": "r²SCAN", "program": "dft", "known_error": "In our tests on 74 crystals, 83 quadrupole couplings of various elements lay typically 10% from the measured ones, and within 25% four times in five, though small ones can be far off."}, "notes": ["The gradients are for atoms at rest. Vzz is the tensor's principal value of largest size. A coupling is the size of eQVzz/h, for the isotope's tabulated quadrupole moment Q (Stone, IAEA, INDC(NDS)-0833, 2021).", "Spin–orbit coupling is left out, which can move the gradients at and beside Bi and I. In our tests it moved some heavy elements' by next to nothing, and Bi's in Bi₂Se₃ by over half.", "The remaining notes are on the crystal's structure and ground state.", "The gap in r²SCAN is typically 20 to 30% too narrow, by our tests.", "With spin–orbit coupling a gap in r²SCAN is usually too narrow, so it needn't be nearer the real one than the gap without."], "values": {"sites": {"K": {"Vzz_1e21_V_per_m2": 0.0}, "Bi": {"Vzz_1e21_V_per_m2": 0.0}, "I": {"Vzz_1e21_V_per_m2": 0.0}, "O": {"Vzz_1e21_V_per_m2": 16.6, "asymmetry": 0.0, "Vzz_axis": "along ⟨100⟩ (towards a neighbouring I)", "isotope": "17O", "quadrupole_coupling_size_MHz": 10.3, "highest_NQR_line_MHz": 3.08}}}, "structure": {"cell": {"a": 8.377}, "sites": [["K", "8c", 0.25, 0.25, 0.25], ["Bi", "4a", 0, 0, 0], ["I", "4b", 0.5, 0.5, 0.5], ["O", "24e", 0.2744, 0, 0]], "relaxed_in": "r²SCAN", "starting_structure": "a calculated one from the Alexandria database"}, "ground_state": {"method": "r²SCAN", "program": "dft", "energy_above_hull_meV_per_atom": 0, "magnetic_order": "none"}, "notes_on_the_results": {"notes": ["Among the atoms of O, Vzz lies along 3 different directions.", "By Löwdin's projections, O's p orbital along the axis of Vzz holds 1.40 electrons, and the two across it 1.87 each on average. These counts move charge from anions to cations, so they compare only between sites with like neighbours, and to about 0.03 electron. In our tests such counts followed large changes of a gradient, but not always those of about 10%."]}, "run_times": {"this_property": ["r²SCAN single point with electric field gradients (10 atoms, 7×7×7 k-mesh): 10 s on 4 vCPUs (Intel Xeon).", "r²SCAN single point (10 atoms, 7×7×7 k-mesh): 10 s on 4 vCPUs (Intel Xeon).", "Together these used 80 vCPU-seconds."]}}